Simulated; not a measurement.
{"material": "amorphous SiO₂/largely crystalline HfO₂ with an oxide layer of 50% Ge and 50% Mo", "family": "dipole layers between amorphous silica and largely crystalline hafnia", "design": {"dopant": "Mo", "codopant": "Ge", "share": 50}, "added_cations_1e14_per_cm2": {"Ge": 3.63, "Mo": 3.63}, "method": "Learned potentials made this structure. NEP89 quenched the two films, and PET-MAD relaxed them, and then, with every mass set to 25 u, melted the middle of the stack at 5000 K, held it at 3200 K for 4.5 ps, cooled it to 1400 K in 9 ps and then to 100 K, and relaxed it. r²SCAN at 500 eV (PAW, Γ point, dipole correction) then relaxed it for up to 12 steps, towards 0.12 eV/Å. Atoms tagged 0 stayed where the potentials put them, and those tagged 2 moved as one body. The undoped stacks' and crystalline oxides' values were calculated beforehand in the DFT code, with the same PAW files. A threshold shift is the vacuum step of a blank, which is the same stack with a layer of HfO₂, less this stack's.", "check_against_measurements": "This method missed its check: for six elements, differences between mean shifts were 0.32 V off, where 0.25 was allowed and predicting no change gives 0.44. That supports a large change's direction, and not its size. The other quantities are unchecked. No measured shift was compared for Ge. No measured shift was compared for Mo.", "limits": "There is no silicon channel, gate metal or fixed charge, and the layer was put at the interface by hand. The potentials have no explicit long-range electrostatics. PET-MAD's energies favour large dipoles more than r²SCAN's do, so it probably exaggerates differences between layers. The slab's free faces can set its gap. The melt's height is fixed by an assumed volume for each oxide, which the added thickness mostly repeats.", "note": "This is one small glass. Its step scatters from glass to glass by 0.6 to 1.2 V, depending on the layer, so only the mean of many is a prediction. A state's shares are as the DFT code divides it among the atoms, and another division would give other shares.", "zero_of_the_shifts": "The blank only adds HfO₂ to HfO₂, which should shift nothing, yet its vacuum step lies 0.26 ± 0.05 V from that of the stack with no layer, for an unknown cause. So the zero of these shifts is unsure by about that much, and those from the blank were mostly more negative than the measured ones.", "threshold_shift_of_all_cells_V": {"mean": -0.362, "standard_error": 0.067, "cells": 127, "mean_from_the_stack_with_no_layer": -0.097}, "r2SCAN": {"vacuum_step_hafnia_less_silica_eV": -0.535, "slab_gap_eV": 1.888, "highest_filled_state_shares": {"O": 0.95, "Si": 0.0, "Hf": 0.05, "Ge": 0.0, "Mo": 0.0}, "lowest_empty_state_shares": {"O": 0.38, "Si": 0.02, "Hf": 0.0, "Ge": 0.0, "Mo": 0.6}, "threshold_shift_V": -1.294, "largest_force_left_eV_per_angstrom": 0.065, "dopants": {"Ge": {"effective_coordination_number": 3.94, "oxygen_bond_angstrom": 1.742, "share_of_its_oxygens_on_Si": 0.19, "share_of_its_oxygens_on_Hf": 0.62}, "Mo": {"effective_coordination_number": 3.91, "oxygen_bond_angstrom": 1.785, "share_of_its_oxygens_on_Si": 0.24, "share_of_its_oxygens_on_Hf": 0.29}}, "Si_O_Si_bridges": 43, "oxygens_on_one_Si": 10, "O_O_bonds": 0}, "structure_from_the_learned_potentials": {"cell_angstrom": [10.5, 10.5, 30.0], "elements": "O O Si O O Si O O O O Si Si O Si O O Si Si Si O Si O O O Si Si O O O O Si Si O O O O Si O O O O O Si O Si Si O Si O O O O Si O O O O O O O O Si O Si Si Si O O Si O O O O O Hf O O O O O O Hf Hf Hf Hf O Hf Hf O O O O O O O Hf O Hf O O O O O O Hf O Hf Hf O O Hf O Hf O O O O O Hf Hf Hf O O Hf O O O Hf O O O Hf Hf O O Hf O O O O Hf Hf O O Ge Ge O O Ge O O O O O O O O O O Mo O O O Mo O Ge Mo O O Mo O O", "tags": "1001110011011110011100101001010001101000000101000011000101100111111101012112212121111221111122222121122112221122212211111111222211122122121122221111111111111111111111111111", "positions_angstrom": [[1.628, 7.137, 10.266], [4.109, 6.675, 7.433], [1.584, 4.051, 7.956], [9.45, 9.994, 12.176], [6.025, 5.747, 11.608], [2.261, 5.686, 10.501], [2.352, 7.379, 5.68], [8.678, 5.124, 7.573], [1.987, 5.284, 12.059], [8.903, 3.39, 9.716], [1.629, 8.667, 6.4], [8.311, 7.392, 13.353], [3.611, 2.678, 12.395], [1.397, 8.582, 9.596], [8.292, 0.669, 14.236], [1.655, 8.47, 8.026], [7.398, 9.168, 8.489], [0.777, 4.64, 12.892], [9.421, 0.768, 13.128], [7.555, 3.705, 11.955], [3.836, 0.393, 6.258], [2.869, 3.189, 7.488], [5.441, 1.329, 14.21], [0.127, 3.354, 7.792], [6.758, 4.851, 12.762], [7.943, 5.652, 6.209], [7.91, 9.407, 5.389], [10.386, 8.906, 10.064], [6.96, 10.434, 7.569], [0.606, 5.222, 14.381], [5.672, 6.67, 7.852], [6.789, 10.482, 5.948], [5.194, 10.15, 5.708], [2.478, 9.759, 9.869], [2.832, 0.795, 14.486], [5.534, 3.272, 6.614], [9.049, 9.024, 10.976], [0.074, 8.82, 5.912], [6.182, 8.06, 8.548], [6.534, 6.389, 6.521], [7.602, 4.289, 5.337], [2.514, 9.981, 6.006], [3.943, 3.288, 6.258], [5.054, 9.922, 10.101], [9.007, 8.393, 6.115], [5.412, 10.277, 11.678], [3.984, 0.674, 7.863], [2.973, 6.073, 6.427], [8.116, 2.613, 7.24], [3.692, 1.853, 5.504], [1.519, 0.881, 11.766], [1.722, 4.484, 9.545], [9.042, 3.619, 8.087], [3.614, 4.779, 5.604], [7.008, 1.477, 5.304], [3.832, 5.917, 10.292], [8.846, 6.849, 5.562], [10.031, 4.534, 11.876], [7.81, 5.85, 13.483], [8.65, 8.45, 7.713], [5.913, 5.393, 8.821], [3.751, 0.153, 9.407], [9.452, 2.017, 12.096], [8.993, 3.381, 11.347], [4.574, 2.335, 11.091], [5.263, 5.205, 10.296], [8.43, 7.729, 11.758], [5.14, 3.62, 10.392], [7.038, 2.917, 6.074], [7.895, 9.574, 9.967], [1.665, 5.462, 7.178], [5.764, 1.374, 11.55], [0.458, 6.028, 24.69], [9.126, 6.073, 21.023], [2.494, 4.138, 20.626], [8.098, 7.769, 22.681], [5.377, 0.774, 22.876], [4.052, 2.584, 21.064], [8.142, 2.517, 24.636], [6.93, 9.623, 20.995], [0.452, 2.528, 24.695], [5.149, 2.596, 19.264], [7.651, 7.687, 20.625], [8.515, 0.655, 17.05], [5.421, 5.972, 18.837], [0.45, 9.53, 24.696], [6.85, 4.268, 24.263], [10.354, 6.186, 19.358], [9.793, 9.514, 16.082], [6.04, 0.599, 19.191], [3.899, 10.081, 12.369], [4.036, 9.813, 20.931], [8.098, 4.266, 22.678], [8.142, 9.514, 24.642], [5.377, 4.273, 22.873], [1.6, 7.779, 24.267], [0.127, 0.776, 22.879], [2.653, 0.976, 20.471], [2.848, 7.785, 22.68], [6.564, 4.195, 18.64], [3.596, 1.453, 18.826], [8.098, 0.765, 22.683], [5.377, 7.777, 22.875], [9.114, 2.532, 21.044], [8.394, 3.62, 17.348], [0.125, 7.778, 22.88], [4.262, 2.524, 23.162], [6.848, 7.769, 24.266], [9.383, 9.084, 21.001], [6.553, 5.89, 20.601], [1.598, 0.778, 24.27], [8.147, 6.013, 24.636], [9.513, 2.523, 23.164], [6.604, 2.594, 20.745], [5.701, 2.522, 24.69], [2.893, 9.53, 24.64], [6.436, 9.595, 12.67], [9.549, 2.257, 16.534], [7.898, 4.192, 20.526], [7.714, 7.57, 16.804], [6.602, 10.118, 14.731], [5.795, 8.003, 19.44], [3.546, 7.003, 18.281], [7.891, 1.008, 20.426], [2.848, 4.276, 22.677], [2.898, 6.028, 24.631], [2.896, 2.532, 24.639], [9.515, 6.022, 23.164], [9.173, 6.154, 16.332], [8.418, 7.413, 18.764], [9.146, 10.435, 18.876], [9.511, 9.525, 23.168], [6.847, 0.768, 24.267], [1.248, 10.259, 20.031], [5.704, 6.022, 24.687], [4.265, 6.025, 23.158], [1.35, 5.708, 20.504], [0.127, 4.273, 22.879], [4.035, 4.494, 19.3], [0.499, 7.985, 18.746], [1.603, 4.276, 24.265], [4.261, 9.526, 23.166], [5.7, 9.522, 24.694], [2.848, 0.782, 22.684], [10.392, 6.563, 15.177], [10.388, 9.376, 19.583], [9.886, 7.549, 13.845], [2.025, 8.845, 14.131], [3.584, 9.687, 14.037], [1.172, 5.379, 17.813], [7.955, 2.048, 18.523], [9.212, 4.558, 18.931], [4.789, 9.168, 15.087], [1.151, 3.122, 13.402], [1.768, 10.326, 16.624], [0.326, 0.65, 14.079], [7.239, 9.495, 16.692], [6.176, 6.49, 17.094], [3.229, 5.591, 15.964], [2.361, 6.478, 17.088], [3.549, 1.592, 10.113], [7.29, 3.889, 15.734], [1.131, 7.556, 16.04], [5.874, 2.801, 15.212], [4.654, 3.096, 16.364], [5.461, 9.646, 19.98], [2.201, 1.721, 13.032], [5.724, 4.077, 13.739], [6.801, 1.38, 16.192], [0.876, 9.784, 15.325], [7.535, 8.149, 14.576], [1.436, 2.592, 20.448]]}, "structure_after_r2SCAN": {"cell_angstrom": [10.5, 10.5, 30.0], "elements": "O O Si O O Si O O O O Si Si O Si O O Si Si Si O Si O O O Si Si O O O O Si Si O O O O Si O O O O O Si O Si Si O Si O O O O Si O O O O O O O O Si O Si Si Si O O Si O O O O O Hf O O O O O O Hf Hf Hf Hf O Hf Hf O O O O O O O Hf O Hf O O O O O O Hf O Hf Hf O O Hf O Hf O O O O O Hf Hf Hf O O Hf O O O Hf O O O Hf Hf O O Hf O O O O Hf Hf O O Ge Ge O O Ge O O O O O O O O O O Mo O O O Mo O Ge Mo O O Mo O O", "tags": "1001110011011110011100101001010001101000000101000011000101100111111101012112212121111221111122222121122112221122212211111111222211122122121122221111111111111111111111111111", "positions_angstrom": [[1.51, 7.172, 10.255], [4.109, 6.675, 7.433], [1.584, 4.051, 7.956], [9.412, 10.168, 12.155], [5.981, 5.947, 11.55], [2.252, 5.765, 10.446], [2.352, 7.379, 5.68], [8.678, 5.124, 7.573], [2.06, 5.322, 12.0], [8.902, 3.455, 9.715], [1.629, 8.667, 6.4], [8.347, 7.575, 13.295], [3.55, 2.726, 12.401], [1.404, 8.639, 9.592], [8.4, 0.878, 14.308], [1.655, 8.47, 8.026], [7.398, 9.168, 8.489], [0.824, 4.735, 12.836], [9.454, 0.931, 13.123], [7.544, 3.936, 11.908], [3.836, 0.393, 6.258], [2.869, 3.189, 7.488], [5.447, 1.579, 14.17], [0.127, 3.354, 7.792], [6.724, 5.073, 12.711], [7.943, 5.652, 6.209], [7.91, 9.407, 5.389], [10.432, 9.096, 10.061], [6.96, 10.434, 7.569], [0.737, 5.366, 14.313], [5.672, 6.67, 7.852], [6.789, 10.482, 5.948], [5.194, 10.15, 5.708], [2.55, 9.749, 9.868], [2.838, 0.866, 14.447], [5.534, 3.272, 6.614], [9.08, 9.183, 10.946], [0.074, 8.82, 5.912], [6.182, 8.06, 8.548], [6.534, 6.389, 6.521], [7.602, 4.289, 5.337], [2.514, 9.981, 6.006], [3.943, 3.288, 6.258], [5.128, 10.036, 10.075], [9.007, 8.393, 6.115], [5.482, 10.445, 11.635], [3.984, 0.674, 7.863], [2.973, 6.073, 6.427], [8.116, 2.613, 7.24], [3.692, 1.853, 5.504], [1.528, 0.964, 11.676], [1.749, 4.512, 9.533], [9.042, 3.619, 8.087], [3.614, 4.779, 5.604], [7.008, 1.477, 5.304], [3.798, 6.117, 10.187], [8.846, 6.849, 5.562], [10.049, 4.683, 11.847], [7.761, 6.07, 13.444], [8.65, 8.45, 7.713], [5.913, 5.393, 8.821], [3.779, 0.196, 9.41], [9.41, 2.185, 12.106], [8.98, 3.545, 11.34], [4.497, 2.441, 11.086], [5.201, 5.346, 10.28], [8.468, 7.876, 11.697], [4.957, 3.792, 10.458], [7.038, 2.917, 6.074], [7.918, 9.674, 9.922], [1.665, 5.462, 7.178], [5.76, 1.552, 11.485], [0.696, 6.472, 24.464], [9.348, 6.524, 20.818], [2.732, 4.557, 20.408], [8.336, 8.213, 22.455], [5.616, 1.218, 22.65], [4.282, 3.013, 20.826], [8.38, 2.961, 24.41], [7.142, 10.063, 20.782], [0.69, 2.972, 24.469], [5.37, 3.003, 19.009], [7.862, 8.128, 20.429], [8.653, 1.11, 16.805], [5.65, 6.392, 18.645], [0.689, 9.974, 24.47], [7.088, 4.712, 24.037], [10.604, 6.573, 19.209], [9.879, 9.599, 15.927], [6.304, 1.02, 18.947], [3.977, 10.208, 12.314], [4.277, 10.251, 20.708], [8.336, 4.71, 22.452], [8.38, 9.958, 24.416], [5.615, 4.717, 22.647], [1.838, 8.223, 24.041], [0.366, 1.22, 22.653], [2.873, 1.395, 20.261], [3.086, 8.229, 22.454], [6.823, 4.651, 18.443], [3.845, 1.82, 18.619], [8.336, 1.209, 22.457], [5.615, 8.22, 22.649], [9.336, 2.96, 20.81], [8.626, 4.122, 17.114], [0.363, 8.222, 22.654], [4.5, 2.968, 22.936], [7.086, 8.213, 24.04], [9.602, 9.569, 20.755], [6.76, 6.334, 20.415], [1.836, 1.222, 24.044], [8.385, 6.457, 24.41], [9.751, 2.967, 22.939], [6.836, 3.004, 20.493], [5.939, 2.966, 24.464], [3.132, 9.974, 24.415], [6.535, 9.845, 12.641], [9.663, 2.709, 16.219], [8.11, 4.618, 20.316], [7.954, 7.963, 16.67], [6.622, 10.393, 14.709], [6.01, 8.434, 19.224], [3.773, 7.401, 18.024], [8.142, 1.431, 20.194], [3.087, 4.72, 22.451], [3.137, 6.472, 24.405], [3.134, 2.975, 24.413], [9.753, 6.466, 22.938], [9.292, 6.299, 16.234], [8.658, 7.818, 18.585], [9.391, 10.865, 18.589], [9.749, 9.969, 22.942], [7.085, 1.212, 24.042], [1.481, 10.685, 19.752], [5.943, 6.466, 24.461], [4.504, 6.469, 22.933], [1.592, 6.138, 20.36], [0.365, 4.717, 22.653], [4.273, 4.923, 19.081], [0.719, 8.366, 18.552], [1.841, 4.72, 24.039], [4.499, 9.97, 22.94], [5.938, 9.965, 24.468], [3.086, 1.226, 22.458], [10.502, 6.71, 15.064], [10.612, 9.8, 19.327], [9.945, 7.646, 13.727], [2.118, 8.944, 14.017], [3.659, 9.811, 13.97], [1.452, 5.663, 17.699], [8.172, 2.498, 18.251], [9.463, 4.948, 18.769], [4.863, 9.358, 15.055], [1.108, 3.215, 13.36], [1.823, 10.411, 16.59], [0.392, 0.78, 13.987], [7.39, 9.852, 16.584], [6.412, 6.89, 16.901], [3.424, 5.876, 15.764], [2.578, 6.768, 16.901], [3.536, 1.65, 10.08], [7.316, 4.11, 15.601], [1.202, 7.746, 15.899], [5.876, 3.073, 15.167], [4.756, 3.39, 16.426], [5.69, 10.088, 19.742], [2.122, 1.777, 13.004], [5.667, 4.312, 13.671], [6.82, 1.654, 16.101], [0.984, 9.874, 15.253], [7.651, 8.418, 14.495], [1.671, 3.021, 20.217]]}, "run_times": ["melt and quench of 2 cells with the learned potential PET-MAD, 64 runs (172 atoms): 2,213 to 8,244 s each on 4 vCPUs (AMD EPYC, Intel Xeon).", "r²SCAN relaxation, 128 runs (172 atoms): 115 to 1,035 s each on 16 vCPUs (AMD EPYC, Intel Xeon).", "HSE06 single point, 4 runs (172 atoms): 483 to 725 s each on 16 vCPUs (AMD EPYC, Intel Xeon)."]}